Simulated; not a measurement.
{"material": "amorphous Zr₇₅La₁₇Hf₈ oxide", "family": "amorphous high-κ oxides", "design": {"base": "Zr", "second": "Hf", "second_percent": 8, "third": "La", "third_percent": 17, "fourth": null, "fourth_percent": 0, "nitrogen": 0}, "nominal_atomic_percent": {"Hf": 2.74, "La": 5.83, "O": 65.69, "Zr": 25.73}, "method": "One cell of this glass, which learned potentials quenched from the melt and DFT then relaxed. One cell's values scatter about the glass's. Springs kept the hot anions from pairing. So fast a quench leaves more disorder than a real glass has, and the composition may really crystallise or unmix. VASP then calculated the cells in r²SCAN+rVV10 at one k-point, without spin. A cell counts as relaxed if no force is over 0.15 eV/Å. A learned potential proposes how the ions follow a strain or a field, and directions in which it slides are pinned. That can leave one cell's modulus a fifth too high. The moduli are Voigt's averages, an upper bound. Neighbours are counted within 1.32 times the cation's usual distance to its three nearest anions, and their means are over the cations. The mean bond length averages each kind of bond's median. The formation energy is from the elements' crystals and molecules, whose runs had their own cutoff and k-meshes, with no correction. The electrons' responses are plain r²SCAN's. The spectrum is of independent electrons on a finer mesh, with the empty bands raised by HSE06's shift. Tauc's line is fitted where α is 30,000 to 200,000 per cm, and no gap is given where it ends well below the cells' lowest transitions. The index is at 633 nm, from ε∞ in a finite field, with that spectrum's dispersion.", "check_against_measurements": {"summary": "Against measurements on dense films and bulk glasses of oxides and oxynitrides, this method's mean error, and its root-mean-square error in a change, were: density 1% low and 5% (45 cases); Young's modulus 18% low and 21% (29 cases); index 1% high and 3% (34 cases); dielectric constant κ 3% low and 37% (76 cases); Tauc gap 13% low and 23% (31 cases, and 1 with no value). Over amorphous materials of all sorts, they were 1% high and 2% for 50 bond lengths, and 1% high and 13% for 53 coordination numbers. No formation energy or thermal conductivity was compared.", "properties": {"density": {"bar": "met", "least_change_taken_as_resolved": "12%"}, "Young's modulus": {"bar": "missed, with an error in a change of 21% (23% among films), against a bar of 11% and 64% for predicting no change", "least_change_taken_as_resolved": "26%"}, "refractive index": {"bar": "missed, with an error in a change of 4.1% among films, against a bar of 3.5% and 19% for predicting no change", "least_change_taken_as_resolved": "7%"}, "dielectric constant κ": {"bar": "missed, with an error in a change of 37% (45% among films), against a bar of 15% and 90% for predicting no change", "least_change_taken_as_resolved": "57%"}, "Tauc gap": {"bar": "missed, with an error in a change of 23%, against a bar of 9% and 39% for predicting no change", "least_change_taken_as_resolved": "26%"}, "mean bond length": {"bar": "missed, with an error in a change of 2.7% among films, against a bar of 2% and 22% for predicting no change", "least_change_taken_as_resolved": "4%"}, "mean coordination number": {"bar": "missed, with an error in a change of 13% (15% among films), against a bar of 10% and 69% for predicting no change", "least_change_taken_as_resolved": "17%"}}}, "known_limit": "In the comparison with measurements, five of nine films with much La or Zr had a calculated κ of 1.6 to 1.8 times the measured one, though two of LaLuO₃ had a third too little. So a rise in κ that comes from adding either may not be real.", "atoms_in_the_cell": {"Hf": 3, "La": 6, "O": 67, "Zr": 26}, "density_g_per_cm3": 5.963, "youngs_modulus_gpa": 138.104, "mean_coordination": 6.6, "mean_bond_length_angstrom": 2.204, "formation_energy_ev_per_atom": -3.695, "bulk_modulus_gpa": 122.129, "shear_modulus_gpa": 52.65, "failures": [], "structure_from_the_learned_potential": {"cubic_cell_side_angstrom": 11.065, "positions_angstrom": {"Hf": [[2.67, 3.644, 0.67], [8.437, 4.109, 4.044], [1.075, 1.942, 3.84]], "La": [[4.431, 2.885, 9.12], [10.803, 2.153, 9.231], [6.667, 0.503, 7.074], [1.946, 6.964, 0.907], [10.835, 9.331, 9.361], [2.746, 6.424, 7.952]], "O": [[4.354, 2.756, 1.129], [3.333, 4.963, 2.132], [0.071, 0.816, 5.194], [9.155, 5.287, 2.375], [7.009, 7.101, 10.472], [4.169, 7.095, 5.876], [0.187, 0.32, 10.864], [6.246, 9.291, 0.322], [7.966, 8.29, 8.225], [9.46, 5.688, 7.782], [1.15, 3.849, 4.801], [2.896, 1.899, 4.856], [10.152, 2.99, 3.477], [10.448, 8.342, 7.236], [8.396, 10.752, 2.857], [9.7, 5.891, 4.952], [2.512, 9.506, 0.915], [6.216, 4.729, 0.868], [3.456, 4.95, 10.326], [1.334, 3.016, 2.066], [4.241, 4.683, 4.531], [6.195, 4.639, 9.147], [0.162, 8.319, 2.057], [2.127, 2.257, 10.305], [6.482, 2.204, 10.097], [4.343, 7.253, 0.874], [2.408, 0.68, 2.671], [0.591, 4.751, 0.055], [8.492, 2.053, 7.859], [9.712, 2.524, 0.623], [1.091, 7.202, 9.7], [1.002, 9.337, 4.635], [5.894, 8.153, 3.398], [9.04, 3.823, 6.009], [4.732, 7.319, 9.073], [3.554, 4.153, 7.298], [4.19, 1.311, 7.306], [8.664, 10.751, 5.832], [8.383, 7.934, 2.527], [7.628, 1.191, 1.01], [0.621, 5.705, 2.69], [6.137, 2.991, 6.872], [7.092, 5.747, 6.567], [5.239, 2.26, 3.809], [5.319, 11.061, 2.035], [11.055, 0.284, 2.595], [7.068, 8.121, 5.684], [2.568, 7.314, 3.423], [9.741, 7.247, 10.683], [1.497, 6.238, 5.772], [6.896, 10.684, 9.296], [6.662, 5.169, 3.833], [10.582, 0.033, 7.752], [4.245, 0.458, 10.182], [7.959, 2.081, 4.684], [6.195, 10.876, 4.55], [8.912, 4.119, 9.795], [1.996, 10.487, 9.182], [0.831, 4.963, 8.213], [2.333, 8.751, 7.142], [11.063, 2.792, 7.074], [3.518, 10.426, 5.595], [9.089, 9.909, 0.063], [9.466, 8.477, 4.793], [3.467, 9.558, 3.348], [5.164, 9.688, 7.723], [7.328, 3.164, 2.415]], "Zr": [[4.305, 3.071, 5.886], [7.005, 1.205, 3.109], [7.625, 9.329, 4.119], [9.529, 1.771, 6.096], [10.086, 7.017, 3.267], [2.351, 0.249, 10.903], [5.32, 5.969, 10.51], [8.742, 7.3, 6.657], [6.1, 0.314, 10.988], [2.297, 5.422, 4.045], [4.795, 8.886, 1.906], [7.698, 4.132, 7.83], [0.0, 4.72, 6.346], [1.364, 9.836, 2.689], [8.263, 8.162, 0.552], [10.57, 9.954, 5.981], [9.652, 0.447, 1.196], [10.658, 4.038, 1.769], [3.394, 10.472, 7.639], [6.291, 8.676, 9.133], [5.224, 4.029, 2.625], [5.903, 6.561, 5.122], [7.62, 3.305, 0.208], [4.052, 0.43, 3.893], [10.621, 5.753, 9.587], [2.836, 8.488, 5.173]]}}, "structure_relaxed_by_dft": {"cubic_cell_side_angstrom": 11.025, "positions_angstrom": {"Hf": [[2.647, 3.638, 0.651], [8.409, 4.105, 4.031], [1.071, 1.925, 3.808]], "La": [[4.41, 2.886, 9.079], [10.809, 2.12, 9.163], [6.653, 0.521, 7.063], [1.931, 6.928, 0.876], [10.801, 9.274, 9.348], [2.722, 6.416, 7.949]], "O": [[4.346, 2.741, 1.082], [3.302, 4.936, 2.117], [0.08, 0.792, 5.163], [9.119, 5.269, 2.361], [6.983, 7.077, 10.424], [4.128, 7.063, 5.863], [0.215, 0.316, 10.856], [6.226, 9.255, 0.334], [7.957, 8.259, 8.205], [9.42, 5.655, 7.747], [1.154, 3.835, 4.759], [2.877, 1.896, 4.826], [10.112, 2.96, 3.464], [10.42, 8.295, 7.224], [8.373, 10.722, 2.864], [9.655, 5.861, 4.927], [2.561, 9.441, 0.931], [6.204, 4.724, 0.865], [3.432, 4.947, 10.264], [1.325, 2.985, 2.042], [4.245, 4.698, 4.501], [6.181, 4.632, 9.118], [0.146, 8.299, 2.013], [2.14, 2.242, 10.247], [6.46, 2.195, 10.049], [4.331, 7.206, 0.881], [2.408, 0.671, 2.627], [0.611, 4.722, 0.059], [8.485, 2.053, 7.832], [9.682, 2.506, 0.609], [1.075, 7.178, 9.668], [0.98, 9.258, 4.615], [5.853, 8.115, 3.4], [9.031, 3.8, 5.986], [4.699, 7.317, 9.045], [3.526, 4.165, 7.256], [4.161, 1.336, 7.265], [8.628, 10.713, 5.815], [8.343, 7.901, 2.545], [7.6, 1.191, 1.01], [0.618, 5.68, 2.679], [6.106, 2.988, 6.86], [7.069, 5.713, 6.522], [5.215, 2.268, 3.789], [5.286, 0.003, 2.011], [11.024, 0.263, 2.603], [7.032, 8.093, 5.681], [2.539, 7.317, 3.391], [9.7, 7.196, 10.667], [1.463, 6.225, 5.745], [6.883, 10.652, 9.277], [6.646, 5.154, 3.805], [10.559, 0.042, 7.724], [4.222, 0.419, 10.086], [7.914, 2.08, 4.678], [6.148, 10.842, 4.533], [8.901, 4.126, 9.774], [1.973, 10.422, 9.187], [0.817, 4.917, 8.2], [2.311, 8.737, 7.14], [0.04, 2.758, 7.014], [3.471, 10.418, 5.604], [9.065, 9.871, 0.077], [9.434, 8.448, 4.79], [3.459, 9.53, 3.367], [5.163, 9.67, 7.672], [7.311, 3.161, 2.402]], "Zr": [[4.272, 3.069, 5.861], [6.978, 1.211, 3.098], [7.589, 9.296, 4.122], [9.505, 1.753, 6.054], [10.06, 7.007, 3.264], [2.352, 0.246, 10.9], [5.299, 5.959, 10.47], [8.711, 7.27, 6.626], [6.059, 0.33, 10.959], [2.29, 5.421, 4.027], [4.755, 8.852, 1.89], [7.667, 4.116, 7.789], [0.01, 4.697, 6.32], [1.374, 9.773, 2.686], [8.227, 8.128, 0.568], [10.546, 9.908, 5.975], [9.624, 0.445, 1.204], [10.615, 4.02, 1.755], [3.382, 10.452, 7.654], [6.274, 8.659, 9.099], [5.213, 4.027, 2.602], [5.859, 6.539, 5.084], [7.599, 3.299, 0.207], [4.042, 0.431, 3.893], [10.546, 5.705, 9.552], [2.828, 8.474, 5.175]]}}, "run_times": ["melt and quench on the learned potential PET-MAD-S 1.6 (with VASP's single points, to correct its pressure), 6 runs (99 to 102 atoms): 5,313 to 8,990 s each on 4 vCPUs (AMD EPYC).", "r²SCAN+rVV10 relaxation in VASP, 6 runs (99 to 102 atoms): 318 to 1,070 s each on 16 vCPUs (AMD EPYC, Intel Xeon).", "r²SCAN response to a field in VASP, 4 runs (99 to 102 atoms): 1,966 to 4,041 s each on 16 vCPUs (AMD EPYC, Intel Xeon).", "r²SCAN response to a field in VASP (again, by damped steps, as the Born charges had missed their sum rule) (102 atoms): 4,430 s on 16 vCPUs (AMD EPYC).", "r²SCAN+rVV10 force constants in VASP, 4 runs (99 to 102 atoms): 673 to 1,119 s each on 16 vCPUs (AMD EPYC).", "r²SCAN+rVV10 elastic constants in VASP, 6 runs (99 to 102 atoms): 959 to 1,754 s each on 16 vCPUs (AMD EPYC, Intel Xeon).", "HSE06 levels in VASP, 4 runs (99 to 102 atoms): 189 to 520 s each on 16 vCPUs (AMD EPYC).", "r²SCAN optical spectrum in VASP, 4 runs (99 to 102 atoms): 732 to 1,266 s each on 16 vCPUs (AMD EPYC, Intel Xeon)."]}